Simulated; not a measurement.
{"formula": "CaRh4O8", "space_group": "R-3m", "property": "optical response and colour of a metal", "method": {"name": "r²SCAN", "program": "dft", "known_error": "In our tests on 21 metals, its reflectance near 633 nm missed the measured one by 4 percentage points in the median, but by 19 to 28 in copper, TiN and AuAl₂, and in an earlier test by 38 in VN."}, "notes": ["The spectrum is that of independent particles, without local fields or spin–orbit coupling. The free electrons' damping isn't calculated, but taken as 0.1 eV. The transitions between bands are smeared by 0.1 eV, and their lifetimes, which would smooth peaks and dips, are left out.", "A reflectance is a flat surface's at normal incidence, and the colour is that of its mirror reflection in daylight. They and ε are means over polarisations. The film is free-standing and has that mean ε, and the sunlight is AM1.5G. The sphere is far smaller than the wavelength, and a value for a range is a mean over photon energy.", "Correlation, which makes the electrons of a narrow d band heavier, is left out, so the real plasma energies are probably lower.", "The lowest plasmon is taken as the first energy at which ε₁ rises through zero with an ε₂ under 2, or under 5 if that zero is sharp. The strongest peak of energy loss can lie far higher. Over 8 eV ε₁ often grazes zero, so the plasmon can be many eV wide, and another zero could have counted. Its energy hasn't been tested against measurement."], "values": {"unscreened_plasma_energy_of_free_electrons_eV": 1.49, "least_unscreened_plasma_energy_over_polarisations_eV": 0.21, "polarisation_of_plasmon_and_onset": "across c", "lowest_plasmon_eV": 8.59, "interband_onset_eV": null, "reflectance_percent": {"450 nm": 27, "550 nm": 21, "633 nm": 16, "650 nm": 15}, "permittivity_at_633_nm": {"ε1": 5.3, "ε2": 0.64}, "interband_ε2": {"0.5 eV": 5.6, "0.75 eV": 3.5, "1 eV": 2.7, "1.25 eV": 2.3, "1.5 eV": 1.2, "2 eV": 0.53, "3 eV": 5.6, "5 eV": 5.2}, "colour_CIELAB": {"L*": 52, "a*": -3, "b*": -11, "C*": 12}, "sunlight_absorbed_by_an_opaque_piece_percent": 78, "daylight_through_a_10_nm_film_percent": 84, "width_of_hyperbolic_range_eV": 0.36, "absorption_of_a_small_sphere_in_water_um2_per_um3": {"400 to 700 nm": 5.1, "700 to 1350 nm": 6.3}, "mean_interband_ε2_from_800_to_2500_nm": 2.9}, "structure": {"cell": {"a": 6.118, "c": 15.831}, "sites": [["Ca", "3a", 0, 0, 0], ["Rh", "3b", 0, 0, 0.5], ["Rh", "9d", 0.5, 0, 0.5], ["O", "6c", 0, 0, 0.2227], ["O", "18h", 0.1664, 0.8336, 0.103]], "relaxed_in": "r²SCAN", "starting_structure": "a calculated one from the Alexandria database"}, "ground_state": {"method": "r²SCAN", "program": "dft", "energy_above_hull_meV_per_atom": 85, "magnetic_order": "none"}, "notes_on_the_results": {"notes": ["The free electrons' plasma energy is 1.49 eV (1.8 across c and 0.2 along c). The plasmon is given for light polarised across c, where the crystal conducts best. That polarisation's ε₁ first rises through zero at 0.95 eV, but with an ε₂ of 4.4 that is too damped to count as a plasmon. With such a loss a zero counts only if its width is under a fifth of its energy, and this one's width is 0.67 eV. The lowest zero that is sharp, or has little loss, is the plasmon at 8.59 eV.", "Up to 8 eV, the mean ε₂ of the transitions between bands has local peaks of 6.3 at 2.9 eV, 7.8 at 6.2 eV and 9.0 at 7.0 eV. For light polarised across c, the ε₂ of the transitions between bands is already over 1 at 0.3 eV, the lowest energy that is looked at, so no onset is given. But it falls under 1 higher up. Counting only energies below 5 eV, it stays there longest from 1.92 eV, and that stretch ends at 2.44 eV. A clear window, in which it stays under 1 just above the plasmon, is looked for only where the plasmon lies under 5 eV.", "Between 0.5 and 5 eV, a small sphere of it in water absorbs with its most prominent peak at 0.84 eV, where its cross-section for each volume is 12 μm² per μm³ and ε is −2.2 + 4.8i for the polarisation that absorbs most. By 5 eV that cross-section has risen further, to 24. The sphere's plasmon needs ε₁ near −3.5 and a small ε₂.", "From 0.3 eV, the lowest energy that is looked at, to 0.66 eV the crystal is hyperbolic: ε₁ is negative for one polarisation and positive for another, and in both larger in size than ε₂. The loss matters least at 0.36 eV, where ε is −40 + 20i across c and 4.7 + 0.28i along c. Its upper end is set by the negative ε₁, and just beyond it ε is −6.8 + 7.0i across c."]}, "run_times": {"this_property": ["r²SCAN single point with independent-particle optics (13 atoms, 7×7×7 k-mesh, 142 bands, k·p interpolation between the k-points): 72 s on 4 vCPUs (AMD EPYC)."]}}